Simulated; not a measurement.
{"formula": "Sm2Ti2O5S2", "space_group": "I4/mmm", "property": "point defect", "of": {"defect": "O on S's site"}, "method": {"name": "DD-RSH-CAM supercell at one k-point, with the atoms held where r²SCAN left them after a search in PBEsol, and corrected for its size", "program": "VASP 6.6.1, with our DFT code for the band gap and the permittivities, and pydefect 0.10.1 for the correction"}, "notes": ["Charges from +2 to −2 were calculated, in a supercell of 99 atoms whose images lie 11.4 Å apart. There, at one mean-value k-point, away from Γ, VASP relaxed 16 defect structures with PBEsol, and then, with r²SCAN, the best at each charge that the defect held. A relaxation stops, often at its first step in the second functional, once it is predicted to gain under 4 meV more in the first or 8 meV in the second, and that gain is counted. One that runs out of steps may have up to 50 meV left. The size correction (after Kumagai and Oba) uses a static permittivity of 24 to 59 by axis.", "An electron that might trap itself beside it wasn't sought. Only the nearest neighbours are listed, so longer bonds may be left out.", "The remaining notes are on the crystal's structure and ground state.", "Sm is calculated as trivalent, with its 4f electrons held in the core, so their moment and levels are left out. Its PAW file is pslibrary's, regenerated with an added f projector that was set by agreement with VASP.", "Sm's empty 4f level may really lie below the conduction band, and narrow the gap.", "The gap in r²SCAN is typically 20 to 30% too narrow, by our tests."], "structure": {"cell": {"a": 3.816, "c": 23.136}, "sites": [["Sm", "4e", 0, 0, 0.3344], ["Ti", "4e", 0, 0, 0.0776], ["O", "2a", 0, 0, 0], ["O", "8g", 0, 0.5, 0.0972], ["S", "4e", 0, 0, 0.2038]], "relaxed_in": "r²SCAN", "starting_structure": "a measured one from the Crystallography Open Database"}, "values": {"host_band_gap_eV": 2.7, "stable_charges": [1, 0], "transition_levels": [{"charges": "+1/0", "above_valence_band_eV": 0.25, "below_conduction_band_eV": 2.44}]}, "ground_state": {"method": "r²SCAN", "program": "our DFT code", "energy_above_hull_meV_per_atom": 0, "magnetic_order_without_4f_moments": "none"}, "notes_on_the_results": {"notes": ["VASP then ran DD-RSH-CAM on two of the defect's structures and on the perfect cell, with the atoms held. Those are the states that were stable in r²SCAN or might become so, and the hybrid hasn't tested any other charge. The valence-band top is the perfect cell's highest level, moved by r²SCAN's step from its k-point to the true top, and the gap of 2.7 eV is DD-RSH-CAM's by our DFT code. The 4f electrons of Sm are held in the core, so any band edge, level or trapping that they would bring is left out. DD-RSH-CAM's share of exact exchange falls from 100% at short range to 16% at long range, which is the inverse of the crystal's electronic permittivity, and is half way between at 0.4 Å. Where a band edge is made of d levels whose shell isn't full, DD-RSH-CAM's gap can be far too wide: by 1 to 3 eV in the monoxides from MnO to NiO (Liu et al., 2020, J. Phys.: Condens. Matter 32, 015502). In our tests it is 0.7 eV too wide in TiO₂, whose shell is empty, and in LiCoO₂, whose cobalt has no moment, it is 6.5 eV where HSE06 gives 4.2.", "As the Fermi level rises through the gap, the defect's charge goes from +1 to 0. (+1/0) lies 0.25 eV above the valence-band top and 2.44 eV below the conduction-band bottom. No negative state was found to be stable in the gap.", "Counting from the valence-band top, the study from r²SCAN's energies, in HSE06's gap of 2.0 eV, has (+1/0) at 0.02 eV. That puts (+1/0) 1.95 eV below HSE06's conduction-band bottom. That study's energy at a charge of +1 isn't plain r²SCAN's, whose self-interaction tends to spread a carrier. The trapped hole's energy is taken from its orbital, as calculated in the same structure without that carrier.", "At a charge of 0, it has 1 Ti at 2.08 Å, 4 Sm at 2.62 Å and 4 O at 2.64 Å, where S had 5 Sm at 2.84 to 3.02 Å, 1 Ti at 2.92 Å, 4 O at 3.12 Å and 4 S at 3.44 Å (of which 1 Sm is now 3.85 Å away and 4 S are now 3.84 Å away), and lies 0.7 Å off the site. At a charge of +1, with one unpaired electron and 68% of the atoms' spin on two S, it has 1 Ti at 2.06 Å, 4 Sm at 2.61 to 2.64 Å and 4 O at 2.63 Å, where S had 5 Sm at 2.84 to 3.02 Å, 1 Ti at 2.92 Å, 4 O at 3.12 Å and 4 S at 3.44 Å (of which 1 Sm is now 3.89 Å away and 4 S are now 3.72 to 3.92 Å away), and lies 0.7 Å off the site."], "on_the_method": {"known_error": "This sort of defect wasn't checked systematically, but donors' levels deeper than 0.1 eV were 0.4 eV from measured ones on average, and anion vacancies' 0.2 eV."}}, "run_times": {"this_property": ["Our DFT code, r²SCAN DFPT permittivity and Born charges with their ground state (11 atoms, 128 k-points, 512-point k-mesh for the field's response in a reduced basis, 1,536-point k-mesh for the sum of the electric susceptibility): 4.2 min on 16 vCPUs (Intel Xeon).", "Our DFT code, RPA@r²SCAN dielectric matrix at one q-point with its ground state (11 atoms, 9 k-points, 703 empty bands, 150 eV screening cutoff): 14 s on 16 vCPUs (AMD EPYC).", "Our DFT code, DD-RSH-CAM single point (11 atoms, 147 k-points): 59 s on 16 vCPUs (AMD EPYC).", "Our DFT code, DD-RSH-CAM's screened stand-in single point with band energies (11 atoms, 147 k-points, bands at 1 k-point): 72 s on 16 vCPUs (AMD EPYC).", "Our DFT code, r²SCAN single point (11 atoms, 49 k-points): 6 s on 4 vCPUs (AMD EPYC).", "Our DFT code, HSE06 single point with band energies (11 atoms, 147 k-points, bands at 1 k-point): 1.9 min on 16 vCPUs (AMD EPYC).", "Our DFT code, r²SCAN single point with band energies (11 atoms, 144 k-points, bands at 4 k-points): 11 s on 4 vCPUs (AMD EPYC).", "Our DFT code, r²SCAN DFPT Γ-point phonons, permittivity and Born charges with their ground state (11 atoms, 128 k-points, 512-point k-mesh for the field's response in a reduced basis, 1,536-point k-mesh for the sum of the electric susceptibility): 7.8 min on 16 vCPUs (AMD EPYC).", "pydefect, finite-size charge corrections, 21 runs: 2 to 6 s each on 4 vCPUs, summing to 52 s.", "Its runs, timed or not, include those on the perfect crystal, and the semilocal search for the defect's structures."]}}